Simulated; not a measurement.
{"formula": "SmRh3C", "space_group": "Pm-3m", "property": "phonon-limited electrical resistivity", "method": {"name": "Harmonic phonons and their coupling to the electrons by linear response in r²SCAN, without spin–orbit coupling, and then the Boltzmann equation, whose result our own script scales to the converged plasma energy", "program": "our DFT code", "known_error": "In our tests it gave 0.35 to 1.6 times the measured resistivities of 37 compounds, and typically 0.85 times, but no crystal in those tests has 4f moments."}, "notes": ["The mesh of phonons stands for a supercell 13 Å wide. The electrons' smearing of 0.4 eV, with which the phonons were calculated, can hide a weak charge-density wave. For the sums over the Fermi surface, the phonons and their coupling were interpolated onto a much denser mesh.", "The wire is a square one along an edge of the cubic cell, whose walls scatter every electron diffusely. Wires in other directions may differ: in our two tests on cubic metals, they gave up to 7% more in NiAl, and about twice as much in ReO₃.", "The 4f moments of Sm, which would scatter the carriers too, are left out.", "In our tests on 20 superconductors, λ in r²SCAN was typically 1.5 times the value inferred from experiment.", "The remaining notes are on the crystal's structure and ground state.", "Sm is calculated as trivalent, with its 4f electrons held in the core, so their moment and levels are left out. Its PAW file is pslibrary's, regenerated with an added f projector that was set by agreement with VASP."], "caution": "Some of these results are doubtful; see the notes after them.", "structure": {"cell": {"a": 4.18}, "sites": [["Sm", "1a", 0, 0, 0], ["Rh", "3c", 0, 0.5, 0.5], ["C", "1b", 0.5, 0.5, 0.5]], "relaxed_in": "r²SCAN", "starting_structure": "a calculated one from the Materials Project"}, "values": {"resistivity_300K_microohm_cm": 22, "resistivity_rise_300K_percent_per_K": 0.38, "resistivity_77K_microohm_cm": 3.5, "resistivity_of_8nm_wire_along_best_of_three_axes_300K_microohm_cm": 130, "current_weighted_mean_free_path_300K_nm": 38, "drude_lifetime_300K_fs": 36, "electronic_thermal_conductivity_by_wiedemann_franz_300K_W_per_m_K": 33, "plasma_energy_eV": 2.5, "root_mean_square_fermi_speed_1e6_m_per_s": 0.53, "states_of_both_spins_at_fermi_level_per_eV_per_atom": 0.12, "electron_phonon_coupling_lambda": 0.19, "transport_electron_phonon_coupling": 0.14, "phonon_energy_below_which_half_of_the_transport_coupling_lies_meV": 16, "phonon_energy_below_which_half_of_the_resistivity_at_77K_lies_meV": 14}, "ground_state": {"method": "r²SCAN", "program": "our DFT code", "energy_above_hull_meV_per_atom": 0, "magnetic_order_without_4f_moments": "none"}, "notes_on_the_results": {"notes": ["In μΩ cm, the resistivity is 1207 times the transport coupling, λ_tr, over the square of the plasma energy in eV, times 0.92 for how fully 300 K excites the phonons, and times 0.88 for the rest: the current favours the states that scatter least, and the bands change within kT of the Fermi level. The rise with temperature and the value at 77 K are by Ziman's formula, which at 77 K lay 10 to 80% above the full Boltzmann equation in our tests.", "The mean free path isn't scaled to the converged plasma energy, and its convergence with the mesh for the Fermi surface wasn't checked. With an eighth of the points on the mesh for the Fermi surface, the resistivity comes out 2% higher, and the wire's differs by under 1%. The full mesh's density of states is within 3% of the converged one. The phonons' own mesh wasn't refined. The phonons were calculated directly at none of the wavevectors that would double the primitive cell, so an instability there could be missed."]}, "run_times": {"this_property": ["Our DFT code, r²SCAN single point, 2 runs (5 atoms): 5 s (128 k-points) and 7 s (1,372 k-points) on 4 vCPUs (Intel Xeon).", "Our DFT code, r²SCAN relaxation (5 atoms, 500 k-points, 4 steps): 8 s on 4 vCPUs (Intel Xeon).", "Our DFT code, r²SCAN DFPT electron–phonon coupling with its ground state, Boltzmann resistivity and Eliashberg equations (5 atoms, 9×9×9 k-mesh, 3×3×3 q-mesh, 24×24×24 fine k- and q-mesh): 14 min on 16 vCPUs (Intel Xeon).", "Together these used 3.9 vCPU-hours."]}}